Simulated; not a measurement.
{"material": "Al0.75Sc0.25N with Lu on 8.33% of the cation sites, stress-free", "wanted": "its permittivity, stiffness and piezoelectric constants", "series": ["Wurtzites with 4 Lu on cation sites, in a cell of 48 formula units, stress-free: the host changes", "Al0.75Sc0.25N with 4 X on cation sites, in a cell of 48 formula units, stress-free: the element X changes", "Al0.75Sc0.25N with n Lu on cation sites, in a cell of 48 formula units, stress-free: the number n changes"], "method": "Plane-wave PAW DFT in our DFT code, at 0 K, in a neutral periodic cell of 48 formula units, Al32Sc12Lu4N48, with a smooth cutoff centred at 570 eV (510 in HSE06). Structures were searched with the learned potential PET-MAD, and relaxed on the forces of r²SCAN+rVV10. The cations are in one fixed quasi-random arrangement. The cell's a and c are relaxed, and it keeps its hexagonal shape. Values in r²SCAN, PBEsol, LDA and HSE06 are each relaxed again in that functional, on its own lattice. Gaps are between the last filled and the first empty level on four k-points that include Γ, after a search for lower electronic states. Optical permittivities and Born charges are by perturbation theory, on k-points that our DFT code refines. The ions' harmonic response, the stiffness and the Berry phases are by finite differences on the k-point (¼, ¼, ¼), and in HSE06 on those four points.", "definitions": "Permittivities are relative and at fixed strain, stiffnesses are at fixed field, and piezoelectric constants are the proper ones. All are those of one domain, with no part from moving walls, hopping defects or a change of phase. Axis 3 is c, from a cation to the anion that it bonds along c, and the tensors are averaged about it. d33f = e33/C33 and e31f = e31 − e33·C13/C33 are a clamped film's, kt² = e33²/(e33² + ε₀·ε33·C33), and the sound speed is the longitudinal one at open circuit. The effective polar frequency is that at which one vibration with all the Born charges' strength would give the ions' part of the permittivity. The shifts are means along axis 3, for a field or a strain along it, and linearity is tested only there. Coordinations are Hoppe's effective ones.", "known_errors": ["Mean errors of r²SCAN+rVV10 against measurements at room temperature, with marks that were set beforehand: undoped wurtzites' stiffness, 5% on 15 values (mark 10%); undoped wurtzites' piezoelectric constants, 17% on 6 values (mark 20%); undoped wurtzites' static permittivity, 8% on 5 values (mark 15%); AlScN's stiffness, 5% on 14 values (mark 10%) and 8% on 6 changes with doping (mark 50%); AlScN's piezoelectric constants e, 10% on 11 values (mark 20%) and 22% on 2 changes with doping (mark 50%); AlScN's piezoelectric constants d, 13% on 7 values (mark 30%); d33 in wurtzite alloys other than AlScN, 57% on 4 values (mark 30%), which misses; their gain in d33, 37% on 6 changes with doping (mark 50%); AlN alloys' coupling, 36% on 7 values (mark 30%) and 65% on 2 changes with doping (mark 50%), which misses; AlN alloys' sound speed, 6% on 5 values (mark 7%) and 20% on 3 changes with doping (mark 50%); AlN alloys' static permittivity, 19% on 8 values (mark 20%); wurtzites' optical permittivity, 12% on 11 values (mark 10%) and 37% on 5 changes with doping (mark 50%), which misses.", "For AlN and its alloys alone, the sizes were off by these amounts: static permittivity −35 to +15% (9 values); constants e −13 to +24% (14 values); constants d −22 to +28% (9 values); coupling −4 to +94% (7 values); stiffness −16 to +14% (19 values); optical permittivity −6 to −3% (3 values).", "Most alloys' measured values are films' or resonators', and laboratories differ by up to about half, so that error may not all be the method's. Strained films, GaN's piezoelectric constants and hosts other than AlN, GaN and ZnO weren't checked against measurements.", "Against denser k-meshes, in three alloys, the semilocal permittivities, stiffnesses and e33 moved by 0.2% at most, and the shears' e by under 2%.", "In 8 polar cells VASP, along our DFT code's patterns of shifts, differed on average by 12.6% in the ions' part of ε33, 1.2% in e33 and 0.3% in C33.", "In 12 nitride alloys, the standard deviation between two or three quasi-random arrangements was 0 to 8% in e33, 1 to 12% in d33f and 0 to 5% in ε33."], "phases": {"wurtzite": {"static_permittivity_33": {"r²SCAN+rVV10": 12.94, "r²SCAN": 12.95, "PBEsol": 13.86, "LDA": 13.65, "HSE06": 12.85}, "static_permittivity_11": {"r²SCAN+rVV10": 9.43, "r²SCAN": 9.47, "PBEsol": 9.99, "LDA": 9.8, "HSE06": 9.26}, "optical_permittivity_33": {"r²SCAN+rVV10": 5.21, "r²SCAN": 5.18, "PBEsol": 5.71, "LDA": 5.66, "HSE06": 4.96}, "optical_permittivity_11": {"r²SCAN+rVV10": 5.0, "r²SCAN": 4.97, "PBEsol": 5.44, "LDA": 5.39, "HSE06": 4.76}, "e33_C_per_m2": {"r²SCAN+rVV10": 2.4, "r²SCAN": 2.32, "PBEsol": 2.55, "LDA": 2.68, "HSE06": 2.42}, "e31_C_per_m2": {"r²SCAN+rVV10": -0.74, "r²SCAN": -0.71, "PBEsol": -0.76, "LDA": -0.8, "HSE06": -0.73}, "e15_C_per_m2": {"r²SCAN+rVV10": -0.27, "r²SCAN": -0.25, "PBEsol": -0.27, "LDA": -0.28, "HSE06": -0.26}, "d33_pm_per_V": {"r²SCAN+rVV10": 19.4, "r²SCAN": 18.1, "PBEsol": 24.7, "LDA": 26.0, "HSE06": 19.6}, "d31_pm_per_V": {"r²SCAN+rVV10": -7.3, "r²SCAN": -6.8, "PBEsol": -9.1, "LDA": -9.6, "HSE06": -7.3}, "d15_pm_per_V": {"r²SCAN+rVV10": -2.7, "r²SCAN": -2.5, "PBEsol": -2.9, "LDA": -2.9, "HSE06": -2.6}, "d33f_pm_per_V": {"r²SCAN+rVV10": 10.82, "r²SCAN": 10.37, "PBEsol": 12.83, "LDA": 13.1, "HSE06": 10.99}, "e31f_C_per_m2": {"r²SCAN+rVV10": -2.16, "r²SCAN": -2.04, "PBEsol": -2.42, "LDA": -2.6, "HSE06": -2.16}, "thickness_coupling_kt2_percent": {"r²SCAN+rVV10": 18.5, "r²SCAN": 17.4, "PBEsol": 21.0, "LDA": 22.5, "HSE06": 18.9}, "C33_GPa": {"r²SCAN+rVV10": 222, "r²SCAN": 224, "PBEsol": 199, "LDA": 204, "HSE06": 220}, "C11_GPa": {"r²SCAN+rVV10": 303, "r²SCAN": 302, "PBEsol": 286, "LDA": 300, "HSE06": 303}, "C12_GPa": {"r²SCAN+rVV10": 150, "r²SCAN": 146, "PBEsol": 146, "LDA": 156, "HSE06": 148}, "C13_GPa": {"r²SCAN+rVV10": 131, "r²SCAN": 128, "PBEsol": 129, "LDA": 138, "HSE06": 130}, "C44_GPa": {"r²SCAN+rVV10": 100, "r²SCAN": 100, "PBEsol": 94, "LDA": 98, "HSE06": 102}, "sound_speed_along_c_km_per_s": {"r²SCAN+rVV10": 8.13, "r²SCAN": 8.13, "PBEsol": 7.82, "LDA": 7.9, "HSE06": 8.12}, "gap_eV": {"r²SCAN+rVV10": 3.74, "r²SCAN": 3.78, "PBEsol": 3.28, "LDA": 3.24, "HSE06": 4.66}, "lattice_constants_A": {"r²SCAN+rVV10": [3.275, 5.019], "r²SCAN": [3.277, 5.036], "PBEsol": [3.281, 5.003], "LDA": [3.257, 4.95], "HSE06": [3.278, 5.02]}, "what_explains_them_in_r²SCAN+rVV10": {"c_over_a": 1.533, "mean_u": 0.395, "least_and_most_buckling_of_a_column_A": [0.31, 0.64], "volume_per_cation_site_A3": 23.31, "density_g_per_cm3": 4.119, "by_element": {"Al": {"coordination": 4.0, "bond_A": 1.908, "bader_charge_e": 2.49, "born_charge_11_33_e": [2.63, 2.75], "shift_against_N_pm_per_MV_per_cm": 0.26, "shift_against_N_pm_per_percent_of_strain": 1.0}, "Lu": {"coordination": 4.0, "bond_A": 2.15, "bader_charge_e": 1.92, "born_charge_11_33_e": [2.85, 3.11], "shift_against_N_pm_per_MV_per_cm": 0.4, "shift_against_N_pm_per_percent_of_strain": 2.2}, "Sc": {"coordination": 4.0, "bond_A": 2.083, "bader_charge_e": 1.88, "born_charge_11_33_e": [3.01, 3.29], "shift_against_N_pm_per_MV_per_cm": 0.48, "shift_against_N_pm_per_percent_of_strain": 2.28}, "N": {"coordination": 3.7, "bond_A": 1.949, "bader_charge_e": -2.29, "born_charge_11_33_e": [-2.74, -2.91]}}, "largest_shear_stress_that_the_held_shape_leaves_GPa": 0.5, "effective_polar_frequency_11_33_per_cm": [605, 485], "ions'_part_of_the_permittivity_33": {"linear": 7.73, "between fields of ±1 MV/cm": 7.72}, "with_the_ions_clamped": {"e33_C_per_m2": -0.49, "C33_GPa": 368}, "ions'_part_of_e33_C_per_m2": {"linear": 2.9, "between strains of ±0.5%": 2.9}}}}, "changes": {"from": "AlN with Sc on 25% of the cation sites, stress-free", "the wurtzite phase's static permittivity along c": {"r²SCAN+rVV10": 0.97, "r²SCAN": 0.97, "PBEsol": 1.06, "LDA": 1.07, "HSE06": 0.99, "methods_agree_on_the_sign": "yes"}, "the wurtzite phase's e33, in C/m²": {"r²SCAN+rVV10": 0.15, "r²SCAN": 0.15, "PBEsol": 0.19, "LDA": 0.19, "HSE06": 0.15, "methods_agree_on_the_sign": "yes"}, "the wurtzite phase's d33 with its plane clamped, in pm/V": {"r²SCAN+rVV10": 1.76, "r²SCAN": 1.71, "PBEsol": 2.28, "LDA": 2.26, "HSE06": 1.79, "methods_agree_on_the_sign": "yes"}, "the wurtzite phase's thickness coupling kt², in %": {"r²SCAN+rVV10": 2.4, "r²SCAN": 2.4, "PBEsol": 3.0, "LDA": 3.0, "HSE06": 2.3, "methods_agree_on_the_sign": "yes"}, "the wurtzite phase's C33, in GPa": {"r²SCAN+rVV10": -26, "r²SCAN": -27, "PBEsol": -25, "LDA": -26, "HSE06": -26, "methods_agree_on_the_sign": "yes"}}, "r²SCAN+rVV10_structure_of_the_wurtzite_phase": {"cell_A": [[9.824, 0.0, 0.0], [0.0, 11.343, 0.0], [0.0, 0.0, 10.039]], "fractional_positions": {"Al": "0.0003 0.0030 0.0018; 0.1616 0.2483 0.0092; 0.9996 0.1603 0.2519; 0.1626 0.4054 0.2529; 0.9937 0.9988 0.5020; 0.1545 0.2469 0.4983; 0.9965 0.1545 0.7524; 0.0013 0.4926 0.0089; 0.1590 0.9232 0.2571; 0.9974 0.5031 0.5034; 0.1578 0.7548 0.5129; 0.9897 0.6709 0.7528; 0.1599 0.9201 0.7477; 0.3330 0.1730 0.2639; 0.5044 0.4087 0.2625; 0.5105 0.2461 0.5006; 0.3313 0.4950 0.0176; 0.5007 0.7577 0.9987; 0.5075 0.9247 0.2575; 0.5086 0.7562 0.5049; 0.5014 0.9163 0.7468; 0.8407 0.2417 0.0044; 0.6677 0.1614 0.2567; 0.6732 0.9976 0.5053; 0.8349 0.2377 0.5018; 0.6748 0.1568 0.7479; 0.8337 0.7591 0.9974; 0.8324 0.9255 0.2539; 0.6710 0.5059 0.5083; 0.8343 0.7538 0.5078; 0.6717 0.6833 0.7509; 0.8392 0.9170 0.7494", "Lu": "0.1665 0.4140 0.7525; 0.0007 0.6731 0.2446; 0.8367 0.4074 0.7374; 0.6666 0.5067 0.9878", "Sc": "0.1618 0.7526 0.9798; 0.3260 0.0008 0.0096; 0.4997 0.2488 0.9992; 0.3323 0.9946 0.4812; 0.3301 0.1587 0.7350; 0.5002 0.4152 0.7341; 0.3353 0.6781 0.2403; 0.3305 0.5009 0.4757; 0.3407 0.6715 0.7416; 0.6716 0.9955 0.9914; 0.8317 0.4065 0.2537; 0.6646 0.6760 0.2486", "N": "0.9994 0.0016 0.1935; 0.1650 0.2426 0.2007; 0.9972 0.1600 0.4397; 0.1462 0.4083 0.4442; 0.9984 0.9968 0.6904; 0.1466 0.2356 0.6842; 0.0021 0.1647 0.9457; 0.1677 0.4156 0.9698; 0.0084 0.4888 0.1962; 0.1721 0.7734 0.1835; 0.9979 0.6686 0.4597; 0.1451 0.9105 0.4444; 0.0020 0.5186 0.6889; 0.1514 0.7566 0.7087; 0.9805 0.6548 0.9490; 0.1545 0.9285 0.9345; 0.3327 0.0061 0.2293; 0.5021 0.2463 0.2116; 0.3325 0.1826 0.4550; 0.5193 0.4106 0.4549; 0.3315 0.9812 0.6909; 0.5178 0.2365 0.6896; 0.3188 0.1718 0.9449; 0.4799 0.4186 0.9413; 0.3342 0.4854 0.2171; 0.5009 0.7728 0.1864; 0.3322 0.6894 0.4570; 0.5204 0.9131 0.4442; 0.3350 0.5041 0.6769; 0.5162 0.7604 0.6908; 0.3463 0.6574 0.9617; 0.4917 0.9125 0.9346; 0.6669 0.0038 0.2008; 0.8333 0.2309 0.1949; 0.6703 0.1604 0.4459; 0.8323 0.4124 0.4707; 0.6698 0.9944 0.6994; 0.8365 0.2213 0.6863; 0.6813 0.1705 0.9362; 0.8506 0.4022 0.9577; 0.6549 0.4967 0.2029; 0.8276 0.7721 0.1847; 0.6709 0.6686 0.4561; 0.8334 0.9166 0.4458; 0.6658 0.5219 0.7033; 0.8349 0.7572 0.6962; 0.6675 0.6937 0.9420; 0.8521 0.9150 0.9371"}}, "run_times": ["one phase's search with PET-MAD, and its r²SCAN+rVV10 relaxations in our DFT code, 2 runs (96 atoms): 148 to 226 s each on 8 vCPUs (AMD EPYC).", "r²SCAN+rVV10 relaxations and responses to fields and strains, for 1 phase, in our DFT code (96 atoms): 888 s on 16 vCPUs (AMD EPYC).", "the phases relaxed again in r²SCAN, in our DFT code, with steps from PET-MAD (96 atoms): 71 s on 8 vCPUs (AMD EPYC).", "r²SCAN relaxations and responses to fields and strains, for 1 phase, in our DFT code (96 atoms): 648 s on 16 vCPUs (AMD EPYC).", "the phases relaxed again in PBEsol, in our DFT code, with steps from PET-MAD (96 atoms): 48 s on 8 vCPUs (AMD EPYC).", "PBEsol relaxations and responses to fields and strains, for 1 phase, in our DFT code (96 atoms): 457 s on 16 vCPUs (AMD EPYC).", "the phases relaxed again in LDA, in our DFT code, with steps from PET-MAD (96 atoms): 66 s on 8 vCPUs (AMD EPYC).", "LDA relaxations and responses to fields and strains, for 1 phase, in our DFT code (96 atoms): 347 s on 16 vCPUs (AMD EPYC).", "HSE06 relaxations and responses to fields and strains, for 1 phase, in our DFT code (96 atoms): 202 s on one H200."]}